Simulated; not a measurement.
{"formula": "La4Si2O7Se3", "space_group": "I4_1/amd", "property": "point defect", "of": {"defect": "Al on Si's site"}, "method": {"name": "r²SCAN supercell at one k-point, searched from several starting structures in PBEsol, corrected for its size, and set against HSE06's band edges", "program": "VASP 6.6.1, with our DFT code for the band edges and the permittivity, and pydefect 0.10.1 for the correction", "known_error": "Twenty-four acceptors' levels were 0.26 eV from measured ones on average, and mostly too deep; formation energies were 0.5 eV off for Schottky and Frenkel pairs, nearly all in halides, and a like calculation of neutral oxygen vacancies was 0.8 eV off."}, "notes": ["Charges from +1 to −1 were calculated, in a supercell of 64 atoms whose images lie 11.4 Å apart. There, at one mean-value k-point, away from Γ, VASP relaxed nine defect structures with PBEsol, and then, with r²SCAN, the best at each charge that the defect held. A relaxation stops, often at its first step in the second functional, once it is predicted to gain under 4 meV more in the first or 8 meV in the second, and that gain is counted. One that runs out of steps may have up to 50 meV left. The size correction (after Kumagai and Oba) uses a static permittivity of 17.6 to 18.1 by axis.", "The remaining notes are on the crystal's structure and ground state.", "The gap in r²SCAN is typically 20 to 30% too narrow, by our tests."], "caution": "Some of these results are doubtful; see the notes after them.", "values": {"host_band_gap_eV": 3.33, "stable_charges": [-1], "further_charges_may_be_stable": true, "transition_levels": [], "formation_energy_with_fermi_level_at_valence_band_top_eV": {"-1": 1.49}, "formation_energy_with_fermi_level_in_mid_gap_eV": -0.18, "growth_for_these_energies": {"favours_the_defect": "most", "chemical_potentials_from_elements_at_0_K_eV": {"Al": -3.36, "Si": -2.71}, "in_equilibrium_with": ["solid La₂Se₃ (structure by analogy)", "solid La₂SiO₄Se from the Materials Project", "solid Al₂O₃ from the Materials Project", "solid La₁₀Se₁₉ from the Materials Project"]}}, "structure": {"origin_choice": 2, "cell": {"a": 12.307, "c": 14.75}, "sites": [["La", "16g", 0.1719, 0.4219, 0.875], ["La", "16h", 0, 0.0094, 0.3343], ["Si", "16h", 0, 0.1266, 0.0944], ["O", "8e", 0, 0.25, 0.1376], ["O", "16h", 0, 0.0274, 0.1698], ["O", "32i", 0.1155, 0.1098, 0.0421], ["Se", "4a", 0, 0.75, 0.125], ["Se", "4b", 0, 0.25, 0.375], ["Se", "16f", 0.3529, 0, 0]], "relaxed_in": "r²SCAN", "starting_structure": "a calculated one from the Materials Project"}, "ground_state": {"method": "r²SCAN", "program": "our DFT code", "energy_above_hull_meV_per_atom": 0, "magnetic_order": "none"}, "notes_on_the_results": {"notes": ["Aligned by the mean electrostatic potential, HSE06's valence-band top lies 0.29 eV below r²SCAN's, and its conduction-band bottom 0.32 eV above r²SCAN's, whose gap is 2.73 eV with the supercell's settings. Unless it is said below, a deep level stays put while those edges move, so its depth changes by that edge's shift.", "It isn't known whether the defect can turn positive.", "At a charge of −1, it has 4 O at 1.75 to 1.79 Å, where Si had 4 O at 1.64 Å. At a charge of 0 the defect has the localised hole. 72% of its orbital is on one Se. The Se's 4 bonds to La, of 3.00 Å, lengthen by 0.08 Å.", "The following capture's numbers are only for information, and aren't settled, since the energy of one of its two charges isn't. At a charge of 0 the defect can capture an electron from the conduction-band bottom, which frees 2.69 eV. The atoms then move, by 2.4 amu^½ Å in mass-weighted distance, and give 0.73 eV to phonons, so the emission peaks at 1.96 eV. Of that relaxation, 0.27 eV is the correction for the cell's size, mostly for the ions' polarisation beyond it. The motion and its forces are only those within the cell. By the forces that set off that motion, the phonons' mean energy is 48 meV, and so the Huang–Rhys factor is 15. That makes the band 0.44 eV wide at half its height in the cold, and 0.52 eV at 300 K. The two states' parabolas cross 1.3 eV up, which is the classical barrier to capture without light. Any error in HSE06's gap passes into these energies.", "Much of the conduction-band bottom lies on La, whose 4f levels r²SCAN misplaces, so the defect's levels are less sure than usual.", "A hole traps itself beside it by 0.64 eV, and in the perfect crystal by 0.52 eV, so the defect hardly binds it, and the energy and levels at a charge of 0 aren't counted.", "These numbers aren't settled, and are only for information. With the Fermi level at the valence-band top, the formation energy came out at 0.85 eV at a charge of 0. A localised carrier's energy is from an orbital of the distorted cell without it, and moves with its band edge from r²SCAN to HSE06. Counted from the valence-band top, the runs put the level (0/−1) at 0.64 eV.", "O₂ is taken as no richer than at 1000 K and 1 bar, and all else is at 0 K. With the Fermi level less than 1.84 eV below the conduction-band bottom its energy is below zero, so it would form until it had pushed the Fermi level back.", "Only the nearest neighbours are listed, so longer bonds may be left out. HSE06 often makes so wide a gap too narrow, by a few tenths of an eV or, in the widest, by over 2 eV, so levels may lie further from one edge or both than is given, and one just inside the true gap may be missed. The edges' error also passes into the formation energies of charged states, and of those with a shallow or localised carrier."]}, "run_times": {"this_property": ["Our DFT code, r²SCAN single point (64 atoms, 2×2×2 k-mesh): 23 s on 4 vCPUs (AMD EPYC).", "Our DFT code, HSE06 single point with band energies (64 atoms, 2×2×2 k-mesh, bands at 1 k-point): 14 min on 32 vCPUs (AMD EPYC).", "Our DFT code, r²SCAN single point with band energies (64 atoms, 16 k-points, bands at 4 k-points): 23 s on 16 vCPUs (AMD EPYC).", "Our DFT code, r²SCAN DFPT Γ-point phonons, permittivity and Born charges with their ground state (64 atoms, 16 k-points, further k-points of its own for the field's response): 5.2 min on 16 vCPUs (AMD EPYC).", "pydefect, finite-size charge corrections, 17 runs: 2 to 3 s each on 4 vCPUs (AMD EPYC), summing to 45 s.", "Its runs, timed or not, include those on the perfect crystal, and any on an element, but not those behind its hull of competing phases."]}}